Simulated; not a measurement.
{"formula": "K4UO5", "space_group": "P-1", "property": "electronic permittivity and Born charges", "method": {"name": "HSE06 perturbation theory, with the ions held, on the structure from r²SCAN", "program": "dft", "known_error": "In our tests of HSE06 on 19 crystals without moments, the electronic permittivity was typically 2% from the measured one, and at worst 35% too low, but no tested crystal had Pa or a heavier actinide."}, "notes": ["The indices and the reflectance, at normal incidence, hold well below the gap and above the vibrations, and the polarisability is by Clausius and Mossotti's relation. A single permittivity is a mean over directions, and the single index and the reflectance follow from the mean electronic permittivity. The principal indices are listed lowest first, and the birefringence is their spread.", "Tensors have x along a and y in the plane of a and b, and a Born tensor is that of the atom at its site's listed position, with a row for each direction of the field. An element's sites are numbered in the structure's order.", "The structure's stability wasn't tested in HSE06.", "The values leave out spin–orbit coupling.", "The remaining notes are on the crystal's structure and ground state.", "Where empty 5f levels set the gap, that in r²SCAN can be far narrower than a hybrid functional's, and we haven't tested it against measurement.", "With spin–orbit coupling a gap in r²SCAN is usually too narrow, so it needn't be nearer the real one than the gap without."], "caution": "The crystal's structure or ground state is in some doubt; see the notes after the results.", "values": {"electronic_permittivity": 2.9, "refractive_index": 1.7, "principal_refractive_indices": [1.665, 1.702, 1.74], "birefringence": 0.075, "reflectance_below_the_gap": 0.068, "electronic_polarisability_Å3_per_formula_unit": 16.6, "electronic_permittivity_tensor": [[2.82, 0.06, -0.05], [0.06, 2.86, 0], [-0.05, 0, 3.01]], "born_charges_e": [{"site": "K1", "mean": 1.14, "tensor": [[0.86, -0.19, -0.04], [-0.32, 1.64, -0.06], [-0.06, -0.01, 0.92]]}, {"site": "K2", "mean": 1.27, "tensor": [[1.3, 0.13, 0.19], [0.14, 1.02, 0.32], [0.25, 0.35, 1.5]]}, {"site": "K3", "mean": 1.19, "tensor": [[0.83, -0.1, -0.18], [-0.09, 1.35, -0.02], [-0.15, -0.03, 1.38]]}, {"site": "K4", "mean": 1.17, "tensor": [[1.5, 0.05, 0.22], [0.14, 1.06, 0.02], [0.09, 0.04, 0.94]]}, {"site": "K5", "mean": 1.25, "tensor": [[1.5, 0.1, -0.01], [0.08, 1.16, -0.08], [0.08, -0.13, 1.07]]}, {"site": "U", "mean": 5.05, "tensor": [[4.52, 0.38, -0.35], [0.36, 4.9, 0.01], [-0.37, 0.01, 5.72]]}, {"site": "O1", "mean": -2.02, "tensor": [[-1.83, 0.25, 0.44], [0.23, -1.15, 0.21], [0.53, 0.19, -3.1]]}, {"site": "O2", "mean": -2.0, "tensor": [[-2.8, 0.5, 0.88], [0.47, -1.36, -0.27], [0.8, -0.25, -1.84]]}, {"site": "O3", "mean": -1.86, "tensor": [[-1.54, -0.81, -0.14], [-0.76, -2.9, -0.25], [-0.06, -0.13, -1.15]]}, {"site": "O4", "mean": -1.88, "tensor": [[-1.47, -0.7, -0.15], [-0.71, -2.86, -0.38], [-0.2, -0.48, -1.31]]}, {"site": "O5", "mean": -2.09, "tensor": [[-1.8, 0.35, -0.78], [0.36, -1.54, 0.63], [-0.81, 0.61, -2.92]]}]}, "structure": {"cell": {"a": 6.451, "b": 6.474, "c": 9.714, "alpha": 108.86, "beta": 101.41, "gamma": 102.36}, "sites": [["K", "1a", 0, 0, 0], ["K", "1f", 0.5, 0, 0.5], ["K", "2i", 0.0008, 0.1979, 0.4031], ["K", "2i", 0.4813, 0.1963, 0.9034], ["K", "2i", 0.4963, 0.6113, 0.6973], ["U", "2i", 0.0055, 0.5949, 0.1963], ["O", "2i", 0.1814, 0.4305, 0.0352], ["O", "2i", 0.198, 0.2554, 0.6931], ["O", "2i", 0.1984, 0.716, 0.8415], ["O", "2i", 0.2068, 0.9077, 0.2362], ["O", "2i", 0.2113, 0.592, 0.3896]], "relaxed_in": "r²SCAN", "starting_structure": "a calculated one from the Materials Project"}, "ground_state": {"method": "r²SCAN", "program": "dft", "energy_above_hull_meV_per_atom": 0, "magnetic_order": "none"}, "notes_on_the_results": {"notes": ["The remaining notes are on the crystal's structure and ground state.", "Learned potentials relaxed some other structures of this formula and put them higher, and DFT didn't calculate them, so one may still be lower."]}, "run_times": {"this_property": ["HSE06 single point (20 atoms, 18 k-points): 95 s on 16 vCPUs (AMD EPYC).", "HSE06 DFPT permittivity and Born charges with their ground state (20 atoms, 18 k-points): 8.9 min on 32 vCPUs (Intel Xeon).", "Together these used 5.2 vCPU-hours."]}}